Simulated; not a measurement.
{"material": "amorphous SiO₂/largely crystalline HfO₂ with an oxide layer of 75% Ca and 25% La", "family": "dipole layers between amorphous silica and largely crystalline hafnia", "design": {"dopant": "La", "codopant": "Ca", "share": 75}, "added_cations_1e14_per_cm2": {"Ca": 5.44, "La": 1.81}, "method": "Learned potentials made this structure. NEP89 quenched the two films, and PET-MAD relaxed them, and then, with every mass set to 25 u, melted the middle of the stack at 5000 K, held it at 3200 K for 4.5 ps, cooled it to 1400 K in 9 ps and then to 100 K, and relaxed it. r²SCAN at 500 eV (PAW, Γ point, dipole correction) then relaxed it for up to 12 steps, towards 0.12 eV/Å. Atoms tagged 0 stayed where the potentials put them, and those tagged 2 moved as one body. The undoped stacks' and crystalline oxides' values were calculated beforehand in the DFT code, with the same PAW files. A threshold shift is the vacuum step of a blank, which is the same stack with a layer of HfO₂, less this stack's.", "check_against_measurements": "This method missed its check: for six elements, differences between mean shifts were 0.32 V off, where 0.25 was allowed and predicting no change gives 0.44. That supports a large change's direction, and not its size. The other quantities are unchecked. No measured shift was compared for Ca.", "limits": "There is no silicon channel, gate metal or fixed charge, and the layer was put at the interface by hand. The potentials have no explicit long-range electrostatics. PET-MAD's energies favour large dipoles more than r²SCAN's do, so it probably exaggerates differences between layers. The slab's free faces can set its gap. The melt's height is fixed by an assumed volume for each oxide, which the added thickness mostly repeats.", "note": "This is one small glass. Its step scatters from glass to glass by 0.6 to 1.2 V, depending on the layer, so only the mean of many is a prediction. A state's shares are as the DFT code divides it among the atoms, and another division would give other shares.", "zero_of_the_shifts": "The blank only adds HfO₂ to HfO₂, which should shift nothing, yet its vacuum step lies 0.26 ± 0.05 V from that of the stack with no layer, for an unknown cause. So the zero of these shifts is unsure by about that much, and those from the blank were mostly more negative than the measured ones.", "threshold_shift_of_all_cells_V": {"mean": -0.811, "standard_error": 0.077, "cells": 128, "mean_from_the_stack_with_no_layer": -0.547}, "r2SCAN": {"vacuum_step_hafnia_less_silica_eV": -0.44, "slab_gap_eV": 4.248, "highest_filled_state_shares": {"O": 0.94, "Si": 0.01, "Hf": 0.03, "Ca": 0.03, "La": 0.0}, "lowest_empty_state_shares": {"O": 0.61, "Si": 0.11, "Hf": 0.16, "Ca": 0.09, "La": 0.04}, "threshold_shift_V": -0.529, "largest_force_left_eV_per_angstrom": 0.093, "dopants": {"Ca": {"effective_coordination_number": 5.13, "oxygen_bond_angstrom": 2.328, "share_of_its_oxygens_on_Si": 0.44, "share_of_its_oxygens_on_Hf": 0.63}, "La": {"effective_coordination_number": 5.17, "oxygen_bond_angstrom": 2.424, "share_of_its_oxygens_on_Si": 0.36, "share_of_its_oxygens_on_Hf": 0.64}}, "Si_O_Si_bridges": 43, "oxygens_on_one_Si": 10, "O_O_bonds": 0}, "structure_from_the_learned_potentials": {"cell_angstrom": [10.5, 10.5, 29.0], "elements": "O O O Si O O Si O O Si Si Si O O Si Si O Si O Si O Si Si Si O O Si O Si O O O Si Si O O Si O O Si O O Si O O O O O O O O O O Si O Si Si O O Si O O O O O O O O Si O O O O Hf Hf O O O O O O O O Hf Hf O O Hf O O O Hf O O O O Hf Hf O O O O Hf O Hf O O O Hf O Hf Hf O O O O O Hf Hf Hf O O O Hf Hf O O Hf O Hf O O O Hf O Hf O O O O Hf O Hf O Ca Ca Ca Ca La Ca Ca O O O O O La O O O O", "tags": "01101111001111000100001000001101110101111011110100001100111001111000101021211221222121121211111111222211122221221211122112212211122222112112221111111111111111111", "positions_angstrom": [[9.99, 1.163, 5.527], [6.854, 1.339, 11.06], [3.869, 3.239, 15.427], [6.334, 0.602, 7.316], [10.291, 8.342, 9.465], [9.175, 5.187, 11.813], [7.04, 2.921, 11.598], [0.588, 9.688, 11.488], [8.33, 4.993, 8.019], [7.31, 4.896, 9.283], [0.05, 1.943, 9.495], [4.321, 8.516, 10.063], [8.351, 9.597, 10.796], [0.027, 3.156, 10.578], [10.016, 8.405, 7.907], [2.273, 7.023, 7.137], [2.165, 5.665, 6.239], [8.316, 6.533, 11.55], [5.89, 4.426, 8.603], [10.462, 2.546, 6.316], [2.137, 4.033, 8.308], [7.879, 7.685, 6.093], [4.018, 4.119, 11.88], [8.198, 4.75, 6.402], [9.816, 9.944, 7.406], [5.176, 10.099, 6.764], [4.969, 8.501, 6.986], [7.59, 0.715, 6.298], [4.506, 1.779, 15.86], [7.497, 6.276, 10.146], [8.616, 7.689, 7.531], [5.478, 3.424, 11.71], [0.141, 4.505, 11.478], [9.823, 8.899, 10.89], [2.608, 6.528, 8.662], [7.662, 3.691, 10.311], [9.007, 10.452, 6.081], [0.798, 4.364, 12.945], [3.481, 4.538, 10.42], [7.782, 0.432, 10.051], [2.758, 0.275, 12.21], [3.49, 7.952, 6.542], [3.617, 7.054, 12.609], [9.531, 7.609, 11.809], [9.137, 1.211, 9.743], [6.716, 9.734, 13.401], [8.546, 9.016, 5.33], [7.669, 2.975, 13.048], [6.987, 0.029, 8.682], [0.841, 7.789, 7.186], [8.214, 6.169, 5.56], [1.482, 3.083, 5.955], [3.803, 7.265, 10.98], [6.14, 8.557, 12.514], [6.249, 7.796, 6.248], [5.566, 3.624, 7.204], [2.307, 5.155, 9.493], [3.939, 5.446, 12.846], [1.35, 1.031, 9.872], [2.477, 4.132, 6.723], [10.492, 2.224, 7.898], [4.102, 0.691, 14.737], [5.528, 9.11, 11.066], [3.041, 9.534, 9.941], [4.875, 7.858, 13.316], [5.664, 2.043, 7.517], [4.088, 3.887, 6.576], [4.992, 8.235, 8.575], [1.972, 10.398, 10.88], [6.736, 4.058, 6.156], [1.03, 5.45, 10.463], [9.41, 3.754, 5.972], [3.498, 0.364, 21.656], [8.711, 0.332, 19.558], [2.086, 5.621, 22.141], [2.137, 2.132, 20.018], [2.207, 9.145, 19.864], [8.706, 2.122, 23.621], [8.708, 9.118, 23.622], [2.522, 5.68, 19.986], [0.97, 0.372, 21.856], [6.222, 3.873, 21.856], [0.648, 9.122, 23.668], [6.603, 5.549, 18.18], [10.002, 0.371, 23.248], [10.389, 3.974, 17.689], [1.872, 5.201, 15.434], [2.086, 9.121, 22.142], [9.952, 1.838, 19.018], [8.707, 5.623, 23.624], [7.584, 8.984, 20.036], [9.051, 3.706, 19.462], [7.678, 2.15, 20.068], [2.461, 4.029, 17.946], [8.85, 5.894, 14.897], [1.551, 0.377, 17.795], [3.553, 7.613, 19.542], [2.137, 3.545, 14.336], [8.75, 7.366, 21.664], [3.456, 9.119, 23.614], [8.75, 0.367, 21.665], [0.648, 2.122, 23.669], [1.113, 5.495, 18.365], [5.235, 7.039, 18.642], [0.372, 2.052, 17.12], [6.222, 0.374, 21.856], [3.497, 3.868, 21.658], [0.969, 3.871, 21.853], [4.75, 7.371, 23.243], [9.959, 9.237, 19.086], [7.338, 9.122, 22.149], [2.084, 2.122, 22.141], [9.218, 1.733, 16.162], [5.896, 2.122, 23.67], [7.655, 5.606, 19.994], [5.074, 4.317, 18.524], [10.204, 5.477, 19.818], [4.749, 0.37, 23.242], [10.002, 3.871, 23.247], [1.026, 8.854, 17.78], [7.39, 0.194, 18.062], [0.971, 7.37, 21.855], [6.223, 7.373, 21.858], [3.529, 3.633, 19.602], [4.75, 3.871, 23.242], [5.896, 5.621, 23.67], [4.623, 1.955, 19.785], [6.371, 8.883, 18.224], [1.307, 2.034, 15.241], [7.336, 2.122, 22.148], [3.455, 2.119, 23.612], [3.457, 5.622, 23.613], [0.65, 5.62, 23.668], [10.002, 7.37, 23.247], [4.098, 1.305, 17.368], [9.056, 7.298, 19.494], [3.499, 7.367, 21.657], [4.592, 9.45, 19.069], [2.445, 7.257, 17.878], [8.747, 3.87, 21.665], [7.337, 5.622, 22.15], [5.896, 9.124, 23.669], [3.261, 0.575, 19.201], [6.222, 5.438, 16.185], [2.087, 10.269, 14.398], [4.818, 0.994, 12.647], [3.915, 5.159, 16.562], [6.982, 7.182, 15.07], [0.428, 6.764, 14.606], [7.414, 0.22, 15.535], [6.203, 2.178, 18.281], [2.262, 7.558, 13.26], [7.141, 7.194, 12.497], [7.786, 3.892, 17.923], [7.753, 7.301, 17.976], [6.138, 2.042, 15.886], [8.021, 3.78, 15.342], [3.212, 2.977, 12.668], [0.844, 8.87, 15.809], [6.352, 8.92, 16.291], [10.404, 7.077, 17.846]]}, "structure_after_r2SCAN": {"cell_angstrom": [10.5, 10.5, 29.0], "elements": "O O O Si O O Si O O Si Si Si O O Si Si O Si O Si O Si Si Si O O Si O Si O O O Si Si O O Si O O Si O O Si O O O O O O O O O O Si O Si Si O O Si O O O O O O O O Si O O O O Hf Hf O O O O O O O O Hf Hf O O Hf O O O Hf O O O O Hf Hf O O O O Hf O Hf O O O Hf O Hf Hf O O O O O Hf Hf Hf O O O Hf Hf O O Hf O Hf O O O Hf O Hf O O O O Hf O Hf O Ca Ca Ca Ca La Ca Ca O O O O O La O O O O", "tags": "01101111001111000100001000001101110101111011110100001100111001111000101021211221222121121211111111222211122221221211122112212211122222112112221111111111111111111", "positions_angstrom": [[9.99, 1.163, 5.527], [6.793, 1.322, 10.961], [3.826, 2.898, 15.167], [6.334, 0.602, 7.316], [10.266, 8.305, 9.466], [9.202, 5.176, 11.697], [7.064, 2.876, 11.517], [0.569, 9.674, 11.456], [8.33, 4.993, 8.019], [7.31, 4.896, 9.283], [0.045, 1.89, 9.468], [4.259, 8.447, 10.025], [8.328, 9.56, 10.783], [0.046, 3.112, 10.515], [10.016, 8.405, 7.907], [2.273, 7.023, 7.137], [2.165, 5.665, 6.239], [8.318, 6.512, 11.519], [5.89, 4.426, 8.603], [10.462, 2.546, 6.316], [2.137, 4.033, 8.308], [7.879, 7.685, 6.093], [4.049, 4.074, 11.821], [8.198, 4.75, 6.402], [9.816, 9.944, 7.406], [5.176, 10.099, 6.764], [4.969, 8.501, 6.986], [7.59, 0.715, 6.298], [4.458, 1.418, 15.57], [7.48, 6.278, 10.125], [8.616, 7.689, 7.531], [5.557, 3.479, 11.733], [0.145, 4.45, 11.404], [9.801, 8.873, 10.888], [2.608, 6.528, 8.662], [7.689, 3.657, 10.243], [9.007, 10.452, 6.081], [0.77, 4.24, 12.864], [3.566, 4.535, 10.353], [7.777, 0.399, 10.041], [2.806, 0.176, 12.031], [3.49, 7.952, 6.542], [3.601, 6.976, 12.557], [9.517, 7.594, 11.826], [9.14, 1.165, 9.746], [6.671, 9.754, 13.197], [8.546, 9.016, 5.33], [7.828, 2.821, 12.884], [6.987, 0.029, 8.682], [0.841, 7.789, 7.186], [8.214, 6.169, 5.56], [1.482, 3.083, 5.955], [3.783, 7.179, 10.932], [6.088, 8.504, 12.449], [6.249, 7.796, 6.248], [5.566, 3.624, 7.204], [2.35, 5.146, 9.486], [3.909, 5.371, 12.823], [1.335, 0.954, 9.769], [2.477, 4.132, 6.723], [10.492, 2.224, 7.898], [4.006, 0.354, 14.462], [5.443, 9.067, 11.017], [2.94, 9.39, 9.805], [4.857, 7.775, 13.252], [5.664, 2.043, 7.517], [4.088, 3.887, 6.576], [4.992, 8.235, 8.575], [1.953, 10.317, 10.76], [6.736, 4.058, 6.156], [1.077, 5.414, 10.46], [9.41, 3.754, 5.972], [3.411, -0.163, 21.216], [8.65, -0.157, 19.142], [1.999, 5.094, 21.701], [2.044, 1.596, 19.6], [2.119, 8.609, 19.45], [8.62, 1.596, 23.181], [8.621, 8.591, 23.182], [2.437, 5.156, 19.495], [0.884, -0.155, 21.416], [6.135, 3.346, 21.416], [0.562, 8.595, 23.228], [6.51, 5.045, 17.827], [9.915, -0.156, 22.808], [10.217, 3.494, 17.19], [1.722, 4.829, 15.37], [2.0, 8.594, 21.702], [9.917, 1.364, 18.665], [8.62, 5.096, 23.183], [7.518, 8.468, 19.601], [8.994, 3.204, 19.062], [7.62, 1.634, 19.652], [2.29, 3.392, 17.527], [8.812, 5.538, 14.629], [1.554, -0.111, 17.432], [3.459, 7.087, 19.11], [2.083, 3.234, 14.156], [8.663, 6.839, 21.224], [3.37, 8.592, 23.174], [8.663, -0.16, 21.225], [0.561, 1.595, 23.229], [1.029, 4.976, 17.808], [5.117, 6.535, 18.148], [0.396, 1.571, 16.804], [6.136, -0.153, 21.416], [3.41, 3.341, 21.218], [0.882, 3.344, 21.413], [4.663, 6.844, 22.803], [9.887, 8.739, 18.687], [7.251, 8.595, 21.709], [1.998, 1.595, 21.701], [9.248, 1.181, 15.882], [5.809, 1.594, 23.23], [7.589, 5.12, 19.584], [4.951, 3.846, 18.145], [10.139, 4.98, 19.314], [4.662, -0.157, 22.802], [9.915, 3.344, 22.807], [0.969, 8.396, 17.436], [7.298, -0.287, 17.689], [0.885, 6.844, 21.415], [6.136, 6.846, 21.418], [3.408, 3.108, 19.175], [4.663, 3.344, 22.802], [5.81, 5.094, 23.23], [4.554, 1.47, 19.463], [6.284, 8.391, 17.834], [1.248, 1.67, 14.894], [7.25, 1.595, 21.708], [3.368, 1.592, 23.172], [3.37, 5.096, 23.173], [0.563, 5.093, 23.228], [9.915, 6.843, 22.807], [4.038, 0.919, 17.063], [8.989, 6.793, 19.044], [3.412, 6.84, 21.217], [4.514, 8.924, 18.689], [2.385, 6.786, 17.424], [8.66, 3.343, 21.225], [7.25, 5.095, 21.71], [5.81, 8.596, 23.229], [3.227, 0.066, 18.854], [6.182, 4.926, 15.84], [2.035, 9.878, 14.09], [4.85, 0.87, 12.502], [3.882, 4.842, 16.279], [6.94, 6.709, 14.857], [0.341, 6.457, 14.425], [7.419, -0.167, 15.302], [6.116, 1.699, 17.95], [2.241, 7.49, 13.181], [7.119, 7.155, 12.442], [7.67, 3.377, 17.589], [7.664, 6.792, 17.539], [6.091, 1.644, 15.559], [8.117, 3.373, 15.166], [3.203, 2.879, 12.459], [0.697, 8.547, 15.49], [6.267, 8.496, 15.918], [10.335, 6.613, 17.371]]}, "run_times": ["melt and quench of 2 cells with the learned potential PET-MAD, 64 runs (161 atoms): 1,942 to 5,912 s each on 4 vCPUs (AMD EPYC, Intel Xeon).", "r²SCAN relaxation, 128 runs (161 atoms): 113 to 760 s each on 16 vCPUs (AMD EPYC, Intel Xeon).", "HSE06 single point, 4 runs (161 atoms): 579 to 783 s each on 16 vCPUs (AMD EPYC, Intel Xeon)."]}